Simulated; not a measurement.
{"formula": "CsRhIrSb2", "space_group": "I-4m2", "property": "optical response and colour of a metal", "method": {"name": "r²SCAN+rVV10", "program": "dft", "known_error": "In our tests on 21 metals, its reflectance near 633 nm missed the measured one by 4 percentage points in the median, but by 19 to 28 in copper, TiN and AuAl₂, and in an earlier test by 38 in VN."}, "notes": ["The spectrum is that of independent particles, without local fields or spin–orbit coupling. The free electrons' damping isn't calculated, but taken as 0.1 eV. The transitions between bands are smeared by 0.1 eV, and their lifetimes, which would smooth peaks and dips, are left out.", "A reflectance is a flat surface's at normal incidence, and the colour is that of its mirror reflection in daylight. They and ε are means over polarisations. The film is free-standing and has that mean ε, and the sunlight is AM1.5G. The sphere is far smaller than the wavelength, and a value for a range is a mean over photon energy.", "The lowest plasmon is taken as the first energy at which ε₁ rises through zero with an ε₂ under 2, or under 5 if that zero is sharp. The strongest peak of energy loss can lie far higher. Over 8 eV ε₁ often grazes zero, so the plasmon can be many eV wide, and another zero could have counted. Its energy hasn't been tested against measurement."], "structure": {"cell": {"a": 4.164, "c": 15.742}, "sites": [["Cs", "2a", 0, 0, 0], ["Rh", "2c", 0, 0.5, 0.25], ["Ir", "2d", 0, 0.5, 0.75], ["Sb", "4e", 0, 0, 0.3471]], "relaxed_in": "r²SCAN+rVV10", "starting_structure": "a calculated one from the Open Quantum Materials Database"}, "values": {"unscreened_plasma_energy_of_free_electrons_eV": 3.1, "least_unscreened_plasma_energy_over_polarisations_eV": 1.7, "polarisation_of_plasmon_and_onset": "across c", "lowest_plasmon_eV": 14.48, "interband_onset_eV": null, "reflectance_percent": {"450 nm": 38, "550 nm": 44, "633 nm": 42, "650 nm": 41}, "permittivity_at_633_nm": {"ε1": 10, "ε2": 14}, "interband_ε2": {"0.5 eV": 4.5, "0.75 eV": 7.4, "1 eV": 7.8, "1.25 eV": 7.7, "1.5 eV": 8.6, "2 eV": 15, "3 eV": 7.1, "5 eV": 7.0}, "colour_CIELAB": {"L*": 72, "a*": -4, "b*": 6, "C*": 7}, "sunlight_absorbed_by_an_opaque_piece_percent": 60, "daylight_through_a_10_nm_film_percent": 30, "width_of_hyperbolic_range_eV": 0.0, "absorption_of_a_small_sphere_in_water_um2_per_um3": {"400 to 700 nm": 16, "700 to 1350 nm": 5.8}, "mean_interband_ε2_from_800_to_2500_nm": 7.5}, "ground_state": {"method": "r²SCAN+rVV10", "program": "dft", "energy_above_hull_meV_per_atom": 0, "magnetic_order": "none"}, "notes_on_the_results": {"notes": ["The free electrons' plasma energy is 3.10 eV (3.6 across c and 1.7 along c). The plasmon is given for light polarised across c, where the crystal conducts best. That polarisation's ε₁ first rises through zero at 0.88 eV, but with an ε₂ of 12 that is too damped to count as a plasmon. The lowest zero that is sharp, or has little loss, is the plasmon at 14.48 eV. By axis, the lowest plasmons are: none under 8 eV (a zero at 0.88 eV is too damped) across c and 0.59 eV along c.", "Up to 8 eV, the mean ε₂ of the transitions between bands has local peaks of 15 at 2.2 eV, 8.8 at 3.8 eV and 6.5 at 5.9 eV. For light polarised across c, the ε₂ of the transitions between bands is already over 1 at 0.3 eV, the lowest energy that is looked at, so no onset is given. A clear window, in which it stays under 1 just above the plasmon, is looked for only where the plasmon lies under 5 eV.", "At 633 nm, by axis, ε is 9.9 + 17i across c and 10 + 7.5i along c. Depending on the polarisation, it reflects 46% across c and 34% along c, a contrast of 12 points.", "Between 0.5 and 5 eV, a small sphere of it in water absorbs with its most prominent peak at 4.80 eV, where its cross-section for each volume is 85 μm² per μm³ and ε is −2.0 + 3.8i for the polarisation that absorbs most. The sphere's plasmon needs ε₁ near −3.5 and a small ε₂.", "From 5.85 eV to 7.97 eV, ε₁ is negative for one polarisation and positive for another, and that is the widest of several such stretches. But to count as hyperbolic it has to be larger in size than ε₂ in both, and no such range is 0.05 eV wide. Within that stretch it comes nearest at 7.03 eV, where ε is 1.1 + 3.0i across c and −1.3 + 3.7i along c."]}, "run_times": {"this_property": ["r²SCAN+rVV10 single point with independent-particle optics (5 atoms, 512 k-points, 86 bands, k·p interpolation between the k-points): 97 s on 4 vCPUs (Intel Xeon)."]}}